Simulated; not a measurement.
{"formula": "Y5Pb3", "space_group": "P6_3/mcm", "property": "magnetic moments under pressure", "method": {"name": "r²SCAN, from cells of slightly less and more volume with the shape and atoms relaxed, at 0 K", "program": "dft", "known_error": "In our tests of r²SCAN on three strongly magnetic metals, the net moment's fall with pressure was within 12% of the measured one in two of them, but three times too small in YFe₂, and in 29 crystals whose d ln m/d ln V was 1 or more, another meta-GGA found no magnetic order in half, and typically differed by a factor of two in the rest."}, "notes": ["The values leave out spin–orbit coupling."], "caution": "Some of these results are doubtful; see the notes after them.", "structure": {"cell": {"a": 9.032, "c": 6.662}, "sites": [["Y", "4d", "1/3", "2/3", 0], ["Y", "6g", 0.239, 0, 0.25], ["Pb", "6g", 0.6066, 0, 0.25]], "relaxed_in": "r²SCAN", "starting_structure": "a calculated one from the Materials Project"}, "values": {"log_moment_slope_with_log_volume": null, "hydrostatic_bulk_modulus_GPa": 61.4}, "ground_state": {"method": "r²SCAN", "program": "dft", "energy_above_hull_meV_per_atom": 0, "magnetic_order": "ferromagnetic", "kind_of_order_is_decided_in_this_method": false}, "notes_on_the_results": {"notes": ["With 2% less and more volume (steps of 0.02 in ln V), and the shape and atoms relaxed, in the same magnetic order, the pressure changes by +1.28 and −1.18 GPa, which is a bulk modulus of 61.4 GPa. Each 1% of volume changes a by 0.27% and c by 0.45%.", "The integral of the spin density's size, which is 0.07 μB per atom, changes by −41.48% when squeezed and by +24.75% when stretched. Those make no single slope, as where the spin state changes. The squeezed side alone gives a d ln m/d ln V of 20.74 and the stretched side 12.38, and neither counts as a result.", "The remaining notes are on the crystal's structure and ground state.", "The magnetic order is undecided, since the lowest states are too close to rank with confidence. DFT often gives a metal weak moments that the real one lacks, so this one's may not be real."]}, "run_times": {"this_property": ["r²SCAN relaxation in a fixed cell, 5 runs (16 atoms, 288 k-points, spin-polarised): from 50 s (1 step) to 76 s (3 steps) on 16 vCPUs (AMD EPYC), summing to 5.3 min."]}}